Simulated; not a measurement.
{"formula": "Y6Ge2Se3S", "space_group": "C2/m", "property": "orbital make-up of the electronic states", "method": {"name": "r²SCAN, with Löwdin's projections of the states", "program": "our DFT code", "known_error": "In our tests on 61 crystals, our DFT code and VASP agreed within 0.05 eV on a centre and 1 point on a share nine times in ten, but another choice of orbitals often changes a share by 10 to 60% of itself, and typically moves a centre by 0.1 eV, or by 0.3 for an early metal's d and 0.7 for a metal's p."}, "notes": ["Our DFT code projects the states on free atoms' orbitals, made orthogonal by Löwdin's method, and our own script averages over energy, so counts and shares are approximate.", "A shell's centre is the mean energy of the middle 80% of its filled states, over all its element's atoms, and its marks are the means around their 10% and 90% points. Its count includes its share of the bonds, so a formally empty shell has one too.", "Energies are from the Fermi level, and states are counted down to −17 eV. A shell may have gaps between its marks, so its centre is a mean and needn't be a level. Weight in a distant band can pull a mark far out, and the centre too.", "Densities of states are of both spins, and are converged to about 5%, except beside narrow peaks and in dips. Those at the Fermi level are averaged over about 0.1 eV, so beside a steep edge they take in its tail.", "The rest of the states lies in shells that aren't named, such as most elements' outer s, or in no orbital, as between the atoms. Most metals' empty p shells aren't projected on, so their neighbours' counts and shares take in part of that weight.", "The d shell of Y is wide enough to take in part of the neighbours' states, so its weight in the filled states and at the Fermi level can be too high.", "These states are calculated without spin–orbit coupling, which would split Se 4p."], "structure": {"cell": {"a": 17.856, "b": 4.086, "c": 8.196, "beta": 103.72}, "sites": [["Y", "4i", 0.1643, 0, 0.5926], ["Y", "4i", 0.1693, 0, 0.0752], ["Y", "4i", 0.4952, 0, 0.2561], ["Ge", "4i", 0.3344, 0, 0.1696], ["Se", "2a", 0, 0, 0], ["Se", "4i", 0.3353, 0, 0.6654], ["S", "2c", 0, 0, 0.5]], "relaxed_in": "r²SCAN", "starting_structure": "a calculated one from the Alexandria database"}, "values": {"filled_shells": {"Y 4d": {"electrons_per_atom": 2.0, "centre_eV": null, "lower_mark_eV": null, "upper_mark_eV": -0.7}, "Ge 4s": {"electrons_per_atom": 1.3, "centre_eV": -8.47, "lower_mark_eV": -8.9, "upper_mark_eV": -7.3}, "Ge 4p": {"electrons_per_atom": 3.3, "centre_eV": -1.99, "lower_mark_eV": -3.3, "upper_mark_eV": -1.3}, "Se 4p": {"electrons_per_atom": 4.7, "centre_eV": -4.71, "lower_mark_eV": -5.7, "upper_mark_eV": -3.7}, "S 3p": {"electrons_per_atom": 4.7, "centre_eV": -5.26, "lower_mark_eV": -6.0, "upper_mark_eV": -4.3}}, "states_at_the_fermi_level_per_eV_per_atom": 0.27, "mean_states_per_eV_per_atom_in_ranges_from_the_fermi_level": {"−1.5 to 0 eV": 0.23, "−0.3 to 0 eV": 0.25, "0 to 0.3 eV": 0.29, "0 to 1.5 eV": 0.46}, "shares_at_the_fermi_level_percent": {"Y 4d": 82, "Ge 4p": 6, "Se 4p": 5, "S 3p": 1, "the rest": 5}, "states_at_the_fermi_level_per_eV_per_atom_of_its_element": {"Y 4d": 0.44, "Ge 4s": 0.002, "Ge 4p": 0.1, "Se 4p": 0.058, "S 3p": 0.045}}, "ground_state": {"method": "r²SCAN", "program": "our DFT code", "energy_above_hull_meV_per_atom": 17, "magnetic_order": "none"}, "notes_on_the_results": {"notes": ["Part of Y 4d lies far down, among the s bands, which pull its lower mark down to −9.4 eV, and can pull its centre too, which comes out at −3.40 eV, so neither is given as a value.", "Within 1.5 eV of the Fermi level the density of states, per eV and atom and averaged over about 0.1 eV, is highest (0.75) at the upper end of that range. Within 1.5 eV of the Fermi level it is lowest (0.097) at −0.85 eV."]}, "run_times": {"this_property": ["Our DFT code, r²SCAN single point with density of states (12 atoms, 405 k-points, 2,601-point k-mesh for the density of states): 1.7 min on 16 vCPUs (AMD EPYC)."]}}